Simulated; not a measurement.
{"formula": "BaNi12P6", "space_group": "R-3m", "property": "Bader charges", "method": {"name": "r²SCAN, with Bader's analysis of the density", "program": "our DFT code", "known_error": "In our tests on over 100 crystals, our DFT code's and VASP's mean charges of an element differed by 0.01 e in the median, and by about 0.3 e at most, in perchlorates, where our DFT code's match a calculation with all the electrons."}, "notes": ["A Bader charge is not an oxidation state: in a salt it's usually smaller, and in an alloy it also counts how the atoms share the space.", "Our own script averages the atoms' charges, and gives any maximum of the density on a bond between two like atoms of a non-metal or metalloid to those atoms.", "Electrons between the atoms, as in an electride, count as an atom's unless the density has a maximum there."], "structure": {"cell": {"a": 10.264, "c": 8.123}, "sites": [["Ba", "3a", 0, 0, 0], ["Ni", "18g", 0.3651, 0, 0.5], ["Ni", "18h", 0.0974, 0.9026, 0.3745], ["P", "18h", 0.1398, 0.8602, 0.6314]], "relaxed_in": "r²SCAN", "starting_structure": "a calculated one from the Alexandria database"}, "values": {"mean_charges_e": {"Ba": 1.3, "Ni": 0.14, "P": -0.5}, "mean_basin_volumes_Å3": {"Ba": 24.5, "Ni": 11.3, "P": 14.4}}, "ground_state": {"method": "r²SCAN", "program": "our DFT code", "energy_above_hull_meV_per_atom": 93, "magnetic_order": "none"}, "run_times": {"this_property": ["Our DFT code, r²SCAN single point with Bader charges (19 atoms, 350 k-points): 40 s on 16 vCPUs (Intel Xeon)."]}}